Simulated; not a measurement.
{"formula": "MgHf2C", "space_group": "P6_3/mmc", "property": "optical response and colour of a metal", "method": {"name": "r²SCAN", "program": "dft", "known_error": "In our tests on 21 metals, its reflectance near 633 nm missed the measured one by 4 percentage points in the median, but by 19 to 28 in copper, TiN and AuAl₂, and in an earlier test by 38 in VN."}, "notes": ["The spectrum is that of independent particles, without local fields or spin–orbit coupling. The free electrons' damping isn't calculated, but taken as 0.1 eV. The transitions between bands are smeared by 0.1 eV, and their lifetimes, which would smooth peaks and dips, are left out.", "A reflectance is a flat surface's at normal incidence, and the colour is that of its mirror reflection in daylight. They and ε are means over polarisations. The film is free-standing and has that mean ε, and the sunlight is AM1.5G. The sphere is far smaller than the wavelength, and a value for a range is a mean over photon energy.", "The lowest plasmon is taken as the first energy at which ε₁ rises through zero with an ε₂ under 2, or under 5 if that zero is sharp. The strongest peak of energy loss can lie far higher. Over 8 eV ε₁ often grazes zero, so the plasmon can be many eV wide, and another zero could have counted. Its energy hasn't been tested against measurement."], "structure": {"cell": {"a": 3.278, "c": 15.666}, "sites": [["Mg", "2c", "1/3", "2/3", 0.25], ["Hf", "4f", "1/3", "2/3", 0.5787], ["C", "2a", 0, 0, 0]], "relaxed_in": "r²SCAN", "starting_structure": "a calculated one, made by putting other elements into a structure from the Materials Project or the Crystallography Open Database and relaxing it with the learned potential PET-OMat"}, "values": {"unscreened_plasma_energy_of_free_electrons_eV": 4.09, "least_unscreened_plasma_energy_over_polarisations_eV": 2.27, "polarisation_of_plasmon_and_onset": "across c", "lowest_plasmon_eV": 15.22, "interband_onset_eV": null, "reflectance_percent": {"450 nm": 36, "550 nm": 48, "633 nm": 51, "650 nm": 54}, "permittivity_at_633_nm": {"ε1": -1.7, "ε2": 13}, "interband_ε2": {"0.5 eV": 28, "0.75 eV": 17, "1 eV": 20, "1.25 eV": 21, "1.5 eV": 17, "2 eV": 13, "3 eV": 8.5, "5 eV": 8.1}, "plasmonic_quality_−ε1/ε2_at_633_nm": 0.12, "colour_CIELAB": {"L*": 74, "a*": -1, "b*": 12, "C*": 12}, "sunlight_absorbed_by_an_opaque_piece_percent": 47, "daylight_through_a_10_nm_film_percent": 37, "width_of_hyperbolic_range_eV": 0.0, "absorption_of_a_small_sphere_in_water_um2_per_um3": {"400 to 700 nm": 23, "700 to 1350 nm": 6.0}, "mean_interband_ε2_from_800_to_2500_nm": 20}, "ground_state": {"method": "r²SCAN", "program": "dft", "energy_above_hull_meV_per_atom": 45, "magnetic_order": "none"}, "notes_on_the_results": {"notes": ["The free electrons' plasma energy is 4.09 eV (4.7 across c and 2.3 along c). The plasmon is given for light polarised across c, where the crystal conducts best. That polarisation's ε₁ first rises through zero at 2.48 eV, but with an ε₂ of 7.0 that is too damped to count as a plasmon. The lowest zero that is sharp, or has little loss, is the plasmon at 15.22 eV.", "Up to 8 eV, the mean ε₂ of the transitions between bands has a local peak of 9.7 at 4.6 eV. For light polarised across c, the ε₂ of the transitions between bands is already over 1 at 0.3 eV, the lowest energy that is looked at, so no onset is given. A clear window, in which it stays under 1 just above the plasmon, is looked for only where the plasmon lies under 5 eV.", "At 633 nm, by axis, ε is −3.1 + 8.4i across c and 1.2 + 24i along c. Depending on the polarisation, it reflects 49% across c and 55% along c, a contrast of 7 points by the unrounded values.", "The absorption of a small sphere of it in water has no strong, clear peak between 0.5 and 5 eV, but rises to 55 μm² per μm³ by 5 eV. The sphere's plasmon needs ε₁ near −3.5 and a small ε₂.", "From 0.68 eV to 2.06 eV, ε₁ is negative for one polarisation and positive for another, and that is the widest of several such stretches. But to count as hyperbolic it has to be larger in size than ε₂ in both, and no such range is 0.05 eV wide. Within that stretch it comes nearest at 1.64 eV, where ε is −11 + 13i across c and 17 + 18i along c."]}, "run_times": {"this_property": ["r²SCAN single point with independent-particle optics (8 atoms, 507 k-points, 132 bands, k·p interpolation between the k-points): 68 s on 4 vCPUs (AMD EPYC)."]}}